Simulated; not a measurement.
{"property": "local vibrational modes of a defect", "host": "germanium", "formula": "Ge", "defect": "P on a site of Ge paired with Si on a site of Ge", "symbol": "P_Ge–Si_Ge", "charge": "+1", "space_group_of_the_host": "Fd-3m", "series": ["Local modes of Si on a site of Ge paired with another defect, in germanium", "Local modes of P_Ge–Si_Ge in germanium, by charge", "Local modes of P_Ge–Si_Ge(+1) across hosts"], "method": "Every value is calculated by DFT, and not measured, in the plane-wave PAW program VASP 6.6.1, and is in the meta-GGA r²SCAN unless it's under another method's name. The cell has 64 sites, on the measured lattice (at 298 K, doi:10.1107/S0021889875010965), with a shifted 2×2×2 k-mesh, a cutoff of 500 eV and the PAW files Ge_d, P_GW and Si. Its charge has a uniform background, and its forces no correction for that. Each run began with a rough one in PBEsol, from neutral atoms, whose mismatch in charge can set off a BRMIX warning there. The form and spin that it starts from were the lowest at this charge in HSE06, in a search of many sites, shapes and spins in our DFT code, on an earlier build, in which this charge is stable for some Fermi levels. That leaves out states whose carrier spreads into the host's bands. Such a search misses a lower form in about 4% of cases. r²SCAN relaxed that start, and moved each light atom (P#2 and Si#1) by ±0.02 Å along three axes. The other force constants began as the perfect supercell's in r²SCAN, with guessed springs for new bonds. Those that a local mode needs were then calculated, by further moves along it, until at least 95% of it lay along calculated moves. That analysis is by our own code. To compare methods, r²SCAN, the screened hybrid HSE06 and the GGAs PBEsol and RPBE were each set to relax the defect in a cell of 64 sites with one k-point, and to move it there along the highest of those modes, up to three (only the highest of a degenerate set), allowing for a small change in their shape. All keep that one lattice. Each method's own would change its values. There is no dispersion term, spin–orbit coupling, temperature or zero-point expansion of the lattice.", "lab_check": "For modes of heavier atoms, r²SCAN passed a check against 45 measured lines in semiconductors, with none in an oxide. It found no mode for one. Its harmonic values of the rest were 2.0% off on average and 9% at worst, and its changes between defects in one host were 8% off, with the right sign in 269 of the 270 that were over 3%. HSE06 was about 2% off, and PBEsol and RPBE 3 to 4% too low. Over both H and heavier atoms, 45 isotope shifts were 4.6% off. Most of the measured lines were read in abstracts, reviews and tables, and no mode in a gap of the host's bands was among them.", "known_error": "No larger cell was tried in this host. In silicon, a cell of this size with this k-mesh mostly gave wavenumbers up to 3% lower than one of 216 sites, and another structure for H beside Pt or Ag. Harder PAW files at 950 eV changed 115 defects' modes by 0.5% on average and 7% at most. Moving every atom changed three defects' by at most 0.2%. A mode near a band's edge can count as local in one cell and not in another, and one can be missed if it's weakly localised, above all in a gap, or if it lies mostly on a displaced neighbour. Under 1,000 cm⁻¹ HSE06's values, which come from its forces, are now and then rough. ", "definitions": "A local mode here lies outside the perfect crystal's phonon bands (over 1% above their top, or in a gap and 2.5% clear of them), and has at least 30% of its kinetic energy on the light atoms and their neighbours. The defect's other atoms may have modes of their own, which are given apart, and only where they were calculated and lie over 2% above the bands. The point group is that of the atoms within about 3 Å of the defect, to 0.05 Å. Modes that it makes degenerate are given as one, at their mean, since the cell's shape and its k-points can split them, and can lower the point group too. Wavenumbers are harmonic unless they're called anharmonic, and are for each element's commonest isotope. Whether a mode shows in infrared absorption or Raman scattering isn't calculated. A light atom's force constants and own wavenumbers are with every other atom held, along its three principal axes, and aren't lines of a spectrum. Its quartiles are those of the wavenumbers among which its kinetic energy along that axis is shared once all atoms move. Inside the host's bands these are rough, since they rest mostly on the perfect crystal's force constants, and are no sharp lines. A small v is a vacancy.", "structure_in_r²SCAN": {"shape": "One Si lies on a 4-fold site of Ge, with 1 P at 2.35 Å and 3 Ge at 2.42 Å. One P lies on a 4-fold site of Ge, with 1 Si at 2.35 Å and 3 Ge at 2.43 Å. Those two atoms are 2.35 Å apart.", "point_group": "C3v", "atoms_Å": {"Si#1": "0.000 0.000 0.000", "P#2": "-1.357 -1.359 1.359", "Ge#3": "-1.376 1.411 -1.411", "Ge#4": "1.410 1.411 1.377", "Ge#5": "1.411 -1.376 -1.410", "Ge#6": "0.024 -2.775 2.775", "Ge#7": "-2.774 0.023 2.775", "Ge#8": "-2.774 -2.775 -0.023"}, "largest_force_left_eV/Å": 0.009}, "electrons_in_r²SCAN": {"net_spin_μB": 0, "least_gap_within_one_spin_at_the_k_point_eV": 0.87, "energies_of_other_net_spins_above_it_unrelaxed_with_64_sites_and_one_k_point_eV": {"2 μB": 0.79}}, "top_of_the_host's_phonon_bands_in_r²SCAN": "297 cm⁻¹, from the force constants of a perfect cell of 216 sites.", "local_modes": [{"r²SCAN_wavenumber_cm⁻¹": 394, "degeneracy": 1, "lies": "33% above the host's phonon bands", "motion": "It's shared by Si#1 and P#2.", "shares_of_its_kinetic_energy": {"Si#1": 0.51, "P#2": 0.45}, "moves_for_a_longest_of_1": {"Si#1": "0.57 0.59 -0.58", "P#2": "-0.51 -0.52 0.51", "Ge#3": "0.02 -0.05 0.05", "Ge#4": "-0.05 -0.05 -0.02", "Ge#5": "-0.05 0.01 0.05", "Ge#6": "0.02 0.04 -0.04", "Ge#7": "0.04 0.02 -0.04", "Ge#8": "0.04 0.04 -0.02"}, "changes_of_bonds_with_those_moves": {"Si#1–P#2": 1.89, "P#2–Ge#6": -0.34, "P#2–Ge#7": -0.33, "P#2–Ge#8": -0.33, "Si#1–Ge#3": -0.42, "Si#1–Ge#5": -0.4, "Si#1–Ge#4": -0.41}, "direction_of_Si#1's_move": "1° from a ⟨111⟩ direction", "isotopes_in_r²SCAN": [{"change": "³⁰Si in place of ²⁸Si at Si#1", "wavenumber_cm⁻¹": 387, "shift_cm⁻¹": -6.6}], "by_method_with_64_sites_and_one_k_point_cm⁻¹": {"r²SCAN": 389, "HSE06": 397, "PBEsol": 382, "RPBE": 395}, "methods'_range_as_%_of_their_mean": 3.7}, {"r²SCAN_wavenumber_cm⁻¹": 384, "degeneracy": 2, "split_in_this_cell_into_cm⁻¹": [385, 384], "lies": "30% above the host's phonon bands", "shares_of_its_kinetic_energy": {"Si#1": 0.73, "P#2": 0.09, "Ge#3": 0.05, "Ge#4": 0.05, "Ge#5": 0.05}, "isotopes_in_r²SCAN": [{"change": "³⁰Si in place of ²⁸Si at Si#1", "wavenumber_cm⁻¹": 375, "shift_cm⁻¹": -9.4}], "by_method_with_64_sites_and_one_k_point_cm⁻¹": {"r²SCAN": 388, "HSE06": 395, "PBEsol": 376, "RPBE": 385}, "methods'_range_as_%_of_their_mean": 4.8}, {"r²SCAN_wavenumber_cm⁻¹": 325, "degeneracy": 2, "split_in_this_cell_into_cm⁻¹": [325, 324], "lies": "9% above the host's phonon bands", "shares_of_its_kinetic_energy": {"P#2": 0.69, "Si#1": 0.06, "Ge#6": 0.06, "Ge#7": 0.06, "Ge#8": 0.06}, "isotopes_in_r²SCAN": [{"change": "³⁰Si in place of ²⁸Si at Si#1", "wavenumber_cm⁻¹": 324, "shift_cm⁻¹": -0.8}], "by_method_with_64_sites_and_one_k_point_cm⁻¹": {"r²SCAN": 330, "HSE06": 338, "PBEsol": 322, "RPBE": 330}, "methods'_range_as_%_of_their_mean": 4.9}], "light_atoms_in_r²SCAN": [{"atom": "P#2", "neighbours_Å": {"Si#1": 2.353, "Ge#6": 2.433, "Ge#7": 2.433, "Ge#8": 2.434}, "principal_axes": [{"axis": "-0.57 -0.58 0.58", "force_constant_eV/Å²": 11.1, "own_wavenumber_cm⁻¹": 313, "quartiles_cm⁻¹": [240, 290, 390]}, {"axis": "-0.79 0.57 -0.20", "force_constant_eV/Å²": 10.6, "own_wavenumber_cm⁻¹": 304, "quartiles_cm⁻¹": [320, 320, 320]}, {"axis": "0.22 0.58 0.79", "force_constant_eV/Å²": 10.5, "own_wavenumber_cm⁻¹": 304, "quartiles_cm⁻¹": [320, 320, 320]}]}, {"atom": "Si#1", "neighbours_Å": {"P#2": 2.353, "Ge#3": 2.424, "Ge#5": 2.424, "Ge#4": 2.424}, "principal_axes": [{"axis": "0.79 -0.58 0.21", "force_constant_eV/Å²": 12.4, "own_wavenumber_cm⁻¹": 347, "quartiles_cm⁻¹": [320, 380, 380]}, {"axis": "0.22 0.58 0.79", "force_constant_eV/Å²": 12.4, "own_wavenumber_cm⁻¹": 347, "quartiles_cm⁻¹": [320, 380, 380]}, {"axis": "0.58 0.57 -0.58", "force_constant_eV/Å²": 10.6, "own_wavenumber_cm⁻¹": 320, "quartiles_cm⁻¹": [220, 390, 390]}]}], "bonds_by_method_with_64_sites_and_one_k_point_Å": {"Si#1–P#2": {"r²SCAN": 2.349, "HSE06": 2.349, "PBEsol": 2.349, "RPBE": 2.338}}, "host_crystal": {"primitive_cell_Å": ["0.0000 2.8289 -2.8289", "-2.8285 -2.8288 0.0000", "0.0000 2.8289 2.8289"], "supercell_matrices": {"64 sites": [[2, 4, 2], [2, 0, 2], [2, 0, -2]]}}, "run_times": ["r²SCAN relaxation, force constants and local modes, in VASP, in the small cell, on a 2×2×2 k-mesh (64 atoms): 9,854 s on 32 vCPUs (Intel Xeon).", "r²SCAN relaxation and displacements, in VASP, in the small cell (64 atoms): 1,240 s on 16 vCPUs (Intel Xeon).", "HSE06 relaxation and displacements, in VASP, in the small cell (64 atoms): 3,713 s on 32 vCPUs (Intel Xeon).", "PBEsol relaxation and displacements, in VASP, in the small cell (64 atoms): 701 s on 16 vCPUs (Intel Xeon).", "RPBE relaxation and displacements, in VASP, in the small cell (64 atoms): 797 s on 16 vCPUs (AMD EPYC).", "r²SCAN single point at another spin, in VASP, in the small cell (64 atoms): 289 s on 32 vCPUs (AMD EPYC)."]}